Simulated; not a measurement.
{"formula": "C7H8Cl2Pt", "space_group": "C2/c", "property": "Bader charges", "method": {"name": "r²SCAN+rVV10, with Bader's analysis of the density", "program": "our DFT code", "known_error": "In our tests on over 100 crystals, our DFT code's and VASP's mean charges of an element differed by 0.01 e in the median, and by about 0.3 e at most, in perchlorates, where our DFT code's match a calculation with all the electrons."}, "notes": ["Sites are numbered by element in the order of the structure's list, and are given only where an element's atoms differ by 0.05 e or more.", "A Bader charge is not an oxidation state: in a salt it's usually smaller, and in an alloy it also counts how the atoms share the space.", "Our own script averages the atoms' charges, and gives any maximum of the density on a bond between two like atoms of a non-metal or metalloid to those atoms.", "The values leave out spin–orbit coupling.", "The remaining notes are on the crystal's structure and ground state.", "In a crystal of molecules, the gap in r²SCAN+rVV10 was typically 35 to 45% narrower than by G₀W₀ in our tests."], "structure": {"cell": {"a": 12.657, "b": 11.332, "c": 12.533, "beta": 120.67}, "sites": [["Pt", "8f", 0.1398, 0.1414, 0.0412], ["C", "8f", 0.026, 0.2901, 0.9437], ["C", "8f", 0.0352, 0.3509, 0.0579], ["C", "8f", 0.0389, 0.1604, 0.1353], ["C", "8f", 0.0485, 0.1903, 0.5796], ["C", "8f", 0.0858, 0.1906, 0.4803], ["C", "8f", 0.0933, 0.3244, 0.4623], ["C", "8f", 0.1137, 0.26, 0.1588], ["H", "8f", 0.053, 0.3298, 0.8825], ["H", "8f", 0.0559, 0.0867, 0.1972], ["H", "8f", 0.07, 0.4404, 0.0764], ["H", "8f", 0.1006, 0.3464, 0.3813], ["H", "8f", 0.0914, 0.1382, 0.6639], ["H", "8f", 0.1622, 0.1339, 0.4979], ["H", "8f", 0.1666, 0.3683, 0.5446], ["H", "8f", 0.1996, 0.28, 0.2425], ["Cl", "8f", 0.1807, 0.0769, 0.8906], ["Cl", "8f", 0.191, 0.4579, 0.8042]], "relaxed_in": "r²SCAN+rVV10", "starting_structure": "a measured one from the Crystallography Open Database"}, "values": {"mean_charges_e": {"Pt": 0.62, "C": -0.05, "H": 0.1, "Cl": -0.53}, "charges_of_unlike_sites_e": {"C1": -0.1, "C2": 0.04, "C3": -0.11, "C4": -0.11, "C5": 0.02, "C6": -0.01, "C7": -0.1, "H1": 0.15, "H2": 0.13, "H3": 0.08, "H4": 0.04, "H5": 0.14, "H6": 0.08, "H7": 0.05, "H8": 0.12}, "mean_basin_volumes_Å3": {"Pt": 19.3, "C": 9.1, "H": 6.1, "Cl": 30.7}}, "ground_state": {"method": "r²SCAN+rVV10", "program": "our DFT code", "energy_above_hull_meV_per_atom": 151, "magnetic_order": "none"}, "run_times": {"this_property": ["Our DFT code, r²SCAN+rVV10 single point with Bader charges (72 atoms, 63 k-points): 64 s on 16 vCPUs (Intel Xeon)."]}}